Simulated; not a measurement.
{"formula": "AlCrIrO6", "space_group": "P4_2nm", "property": "refractive index and optical absorption", "method": {"name": "r²SCAN+U by independent particles, moved to HSE06's gap, without excitons, local fields, phonons or spin–orbit coupling", "program": "dft", "known_error": "In our test on PbTe, whose gap spin–orbit coupling nearly closes, this method falsely made it a solar cell of 28% efficiency."}, "notes": ["Spin–orbit coupling, which is left out, may change the gap and this spectrum.", "The onsets share the error of HSE06's gap. In our tests on 44 magnetic insulators of 3d metals, HSE06 missed the measured gap, mostly an edge of absorption, by 0.7 eV on average, and was usually too wide.", "The remaining notes are on the crystal's structure and ground state.", "With spin–orbit coupling a gap in r²SCAN+U is usually too narrow, so it needn't be nearer the real one than the gap without.", "The magnetic orders were compared without spin–orbit coupling, which is strong on Ir, and can change which is lowest.", "r²SCAN+U can choose the wrong magnetic order, or give one to a crystal that really has none."], "caution": "Some of these results are doubtful; see the notes after them.", "values": {"refractive_index_at_long_wavelengths": 4.16, "electronic_permittivity": 17.3, "refractive_index_at_589_nm": 1.36, "refractive_index_at_589_nm_by_polarisation": {"across c": 1.17, "along c": 1.87}, "birefringence_at_long_wavelengths": 0.103, "birefringence_at_589_nm": 0.695, "abbe_number": null, "onset_of_direct_absorption_at_1_per_μm_eV": 0.81, "onset_above_band_gap_eV": 0.11, "onset_of_direct_absorption_at_10_per_μm_eV": 0.94, "direct_absorption_at_589_nm_per_μm": 39, "efficiency_of_an_ideal_solar_cell_0.5_μm_thick_by_direct_absorption_percent": 20.6}, "structure": {"cell": {"a": 4.436, "c": 8.898}, "sites": [["Al", "2a", 0, 0, 0], ["Cr", "2a", 0, 0, 0.3324], ["Ir", "2a", 0, 0, 0.6674], ["O", "4c", 0.1949, 0.1949, 0.8372], ["O", "4c", 0.196, 0.196, 0.1636], ["O", "4c", 0.1998, 0.1998, 0.498]], "relaxed_in": "r²SCAN+U (U = 1 eV on Cr)", "starting_structure": "a calculated one from the Alexandria database"}, "ground_state": {"method": "r²SCAN+U", "program": "dft", "energy_above_hull_meV_per_atom": 15, "magnetic_order": "antiferromagnetic"}, "notes_on_the_results": {"notes": ["Spin–orbit coupling takes much of r²SCAN+U's gap, so this spectrum, which lacks it, may be far from the real one.", "Every transition is moved up by 0.58 eV, which makes the least direct gap 0.80 eV, as in HSE06. The band gap in HSE06 is 0.69 eV, and without phonons nothing is absorbed between the two.", "The transition across r²SCAN+U's least direct gap is weak: its Kane energy 2|p|²/m is 0.02 eV, as a mean over polarisations (0.03 across c and 0.00 along c). No transition at that point up to 3.0 eV higher has a mean Kane energy of 1 eV.", "The polarisations' onsets lie close together: their spread, from where one reaches 1 per μm to where all do, is 0.06 eV.", "Up to 8 eV, the mean ε₂, smoothed by 0.1 eV, has peaks of 32 at 1.3 eV, 5.6 at 2.6 eV and 3.9 at 4.7 eV.", "Light of 589 nm lies above the direct gap, so the index there is the real part of a complex one, which we haven't tested and which can change fast with the wavelength. The mean index rises by 0.3624 from 656 to 486 nm, for an Abbe number of 1.0, which doesn't count, since the crystal absorbs at or near those wavelengths.", "Sunlight (AM1.5G) offers 60.8 mA/cm² above the band gap of 0.69 eV, of which a film 500 nm thick on a mirror, with no reflection at its front, absorbs 53.9 by direct transitions. With only the radiative loss of a perfect absorber with that gap, a film's efficiency would be 20.6%. That is as uncertain as the absorption near the edge.", "The shift exceeds the gap that it corrects, so the strength of the absorption near the edge is uncertain. Where that absorption is strong, the index is uncertain too, even at long wavelengths. In a magnet one shift for all transitions is crude, and those within an ion's own shell, which colour many such crystals, are missing. If p, d or f levels of Ir form a band edge, spin–orbit coupling mixes them, which can brighten a weak or forbidden transition, though not one that parity forbids.", "HSE06 can hold up moments and open a false gap in a compound of a 4d or 5d metal that is really a metal, as many ruthenates and molybdates are.", "The remaining notes are on the crystal's structure and ground state.", "The crystal has moments on Ir, which has no U, and in our tests on such compounds so narrow a gap in r²SCAN+U was typically a seventh of HSE06's."]}, "run_times": {"this_property": ["HSE06 single point with band energies, 3 runs (36 atoms, 32 k-points, bands at 5 k-points, spin-polarised): 1.9 to 2.1 min each on 16 vCPUs (AMD EPYC), summing to 5.9 min.", "PBEsol+U single point, 8 runs (36 atoms, 9 k-points, spin-polarised): 8 to 14 s each on 4 vCPUs (AMD EPYC), summing to 97 s.", "PBEsol+U search for the lowest filling of the orbitals (36 atoms, 9 k-points, spin-polarised, light settings): 38 s on 4 vCPUs (AMD EPYC).", "r²SCAN+U single point with independent-particle optics (36 atoms, 147 k-points, 266 bands, k·p interpolation between the k-points, spin-polarised): 2.1 min on 16 vCPUs (AMD EPYC).", "r²SCAN+U single point with independent-particle optics (36 atoms, 147 k-points, 1 k-point for the optics, 80 empty bands, spin-polarised): 52 s on 16 vCPUs (AMD EPYC).", "Together these used 2.5 vCPU-hours."]}}